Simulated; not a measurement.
{"formula": "Fe3B", "space_group": "Pnma", "property": "magnetic moments under pressure", "method": {"name": "r²SCAN, from cells of slightly less and more volume with the shape and atoms relaxed, at 0 K", "program": "dft", "known_error": "In our tests of r²SCAN on three strongly magnetic metals, the net moment's fall with pressure was within 12% of the measured one in two of them, but three times too small in YFe₂, and in 29 crystals whose d ln m/d ln V was 1 or more, another meta-GGA found no magnetic order in half, and typically differed by a factor of two in the rest."}, "notes": ["The remaining notes are on the crystal's structure and ground state.", "r²SCAN puts the magnetic metals Cr, Fe and Co too low in energy beside many of their compounds, so one that has been made can seem unstable, most of all where that element is among its competing phases.", "r²SCAN can give a metal moments that are too large, or that the real one lacks, and can choose the wrong order."], "values": {"log_moment_slope_with_log_volume": 0.77, "hydrostatic_bulk_modulus_GPa": 207}, "structure": {"cell": {"a": 5.491, "b": 6.702, "c": 4.322}, "sites": [["Fe", "4c", 0.0195, 0.25, 0.1087], ["Fe", "8d", 0.176, 0.0552, 0.6459], ["B", "4c", 0.386, 0.25, 0.9209]], "relaxed_in": "r²SCAN", "starting_structure": "a calculated one from the Materials Project"}, "ground_state": {"method": "r²SCAN", "program": "dft", "energy_above_hull_meV_per_atom": 21, "magnetic_order": "ferromagnetic"}, "notes_on_the_results": {"notes": ["With 2% less and more volume (steps of 0.02 in ln V), and the shape and atoms relaxed, in the same magnetic order, the pressure changes by +4.31 and −3.99 GPa, which is a bulk modulus of 207 GPa. Each 1% of volume changes a by 0.36%, b by 0.31% and c by 0.32%.", "The integral of the spin density's size, which is 2.06 μB per atom, changes by −1.58% when squeezed and by +1.51% when stretched, so d ln m/d ln V is 0.77. The net moment changes by −0.101 and +0.094 μB per formula unit."]}, "run_times": {"this_property": ["r²SCAN relaxation in a fixed cell, 6 runs (16 atoms, 560 k-points, spin-polarised): from 43 s (1 step) to 3.6 min (4 steps) on 16 vCPUs (AMD EPYC), summing to 12 min."]}}